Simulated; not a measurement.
{"formula": "K3NpCl6", "space_group": "P2_1/c", "property": "relaxed structure and formation energy", "method": {"name": "r²SCAN+rVV10", "program": "dft", "known_error": "On compounds of Pa to Cm in our tests, with or without rVV10, it missed over 50 measured formation enthalpies by 0.07 to 0.08 eV per atom and 147 volumes by 2.2% on average."}, "notes": ["A learned potential took the relaxation's first steps, and DFT finished it. No distortion of lower symmetry was looked for, except any that an order of spins or orbitals brings, so the crystal may be unstable against one.", "The values with spin–orbit coupling rest on a further run, with no atom moved and the spins started along c. All the others leave it out. With Pa to Cm we haven't tested the coupling's effect on the formation energy against measurement, and it can differ much between functionals and between programs.", "The hull is built from a list of measured and predicted phases of these elements, in the same method. Most of those were relaxed by a learned potential and then loosely by DFT, which in a few left the potential's cell as it was.", "In our tests the cohesive energies of Th to Cm missed by up to 1 eV per atom.", "A label such as K1 counts that element's sites, in the structure's order.", "The formation energy is relative to bcc K, α-Np and Cl₂ molecules.", "Our list of phases has no other structure of this formula, so none was compared.", "A partly filled 5f shell has several states in r²SCAN, and a calculation can end in one that is up to 0.1 eV per atom above the lowest, with another gap and another ranking of the magnetic orders.", "The moments on neptunium are the spins alone, without the orbital moment, which opposes the spin and is usually as large or larger. The real moments on neptunium, and their order, may be quite different, or they may vanish.", "Neptunium has no stable isotope, so this crystal is radioactive.", "With spin–orbit coupling a gap in r²SCAN+rVV10 is usually too narrow, so it needn't be nearer the real one than the gap without.", "r²SCAN+rVV10 can choose the wrong magnetic order, or give one to a crystal that really has none."], "caution": "Some of these results are doubtful; see the notes after them.", "values": {"formation_energy_eV_per_atom": -2.375, "energy_above_hull_meV_per_atom": 44, "cohesive_energy_eV_per_atom": 3.93, "band_gap_eV": 1.9, "gap_is_direct": true, "least_direct_gap_eV": 1.9, "density_g_per_cm3": 3.03, "volume_Å3_per_atom": 31.05, "magnetic_order": "ferromagnetic", "kind_of_order_is_decided_in_this_method": false, "net_moment_μB_per_formula_unit": 4.0, "formation_energy_with_spin_orbit_eV_per_atom": -2.351, "band_gap_with_spin_orbit_eV": 1.75, "dimensions_of_bonding": 3, "is_polar": false, "nearest_neighbours_Å": {"Np–Cl": 2.74, "K–Cl": 3.03}, "neighbours": {"K1": "6 Cl (2 at 3.03, 2 at 3.05 and 2 at 3.06 Å) [KCl₆ octahedron, angles 83 to 97°]", "K2": "8 Cl at 3.10 to 3.95 Å [1 more Cl at 4.61 Å]", "Np": "6 Cl (4 at 2.74 and 2 at 2.75 Å) [NpCl₆ octahedron]", "Cl1": "1 Np at 2.74 Å and 4 K at 3.03 to 3.73 Å", "Cl2": "1 Np at 2.75 Å and 4 K (3 at 3.06 to 3.34 and 1 at 3.95 Å)", "Cl3": "1 Np at 2.74 Å and 3 K (1 at 3.05 and 2 at 3.10 Å)"}, "lowest_mixture_of_other_formulas": [{"formula": "K2NpCl5", "space_group": "Pnma", "share_of_atoms": 0.8, "formation_energy_eV_per_atom": -2.452, "structure_is_by_analogy": true}, {"formula": "KCl", "space_group": "Fm-3m", "share_of_atoms": 0.2, "formation_energy_eV_per_atom": -2.288, "structure_is_from": "the Materials Project"}], "energy_above_that_mixture_meV_per_atom": 44}, "structure": {"cell": {"a": 7.306, "b": 8.022, "c": 12.661, "beta": 123.2}, "sites": [["K", "2a", 0, 0, 0], ["K", "4e", 0.212, 0.0856, 0.7468], ["Np", "2d", 0.5, 0, 0.5], ["Cl", "4e", 0.1331, 0.1776, 0.4355], ["Cl", "4e", 0.261, 0.7097, 0.4244], ["Cl", "4e", 0.4062, 0.0642, 0.2627]], "relaxed_in": "r²SCAN+rVV10", "before_relaxation": {"source": "a calculated one from the Alexandria database", "space_group": "P2_1/c", "cell": {"a": 7.576, "b": 8.041, "c": 13.172, "beta": 123.37}, "sites": [["K", "2a", 0, 0, 0], ["K", "4e", 0.2122, 0.0719, 0.7409], ["Np", "2d", 0.5, 0, 0.5], ["Cl", "4e", 0.1497, 0.1807, 0.4405], ["Cl", "4e", 0.2465, 0.7214, 0.4188], ["Cl", "4e", 0.3991, 0.0608, 0.2684]]}}, "notes_on_the_results": {"notes": ["The magnetic order is undecided, since the lowest states are too close to rank with confidence. The spins lie 7.3 Å or more apart and hardly couple, so they would be paramagnetic at all but the lowest temperatures.", "The band gap is direct, at the zone-boundary point k = (0.5, 0, 0). Both edges of the gap belong to the majority spin. The valence bands are as high at Γ, to within 0.01 eV. r²SCAN puts the filled 5f levels of neptunium too high and the empty ones too low, so the real gap may be much wider than r²SCAN's, as it was by 1.5 to 2 eV in our tests of three dioxides. Here k is in the reciprocal axes of the conventional cell."]}, "run_times": {"relaxation_and_ground_state": ["The learned potential PET-OMat, first guess at the structure, which DFT may not use (20 atoms): 8 s on 4 vCPUs (AMD EPYC).", "r²SCAN+rVV10 single point, 12 runs (spin-polarised): from 15 s (20 atoms, 24 k-points, light settings) to 3.4 min (20 atoms, 72 k-points) on 16 vCPUs, summing to 14 min.", "r²SCAN+rVV10 relaxation (20 atoms, 18 k-points, spin-polarised, 6 steps): 5.6 min on 16 vCPUs (Intel Xeon).", "r²SCAN+rVV10 single point with band energies, 3 runs (20 atoms, spin-polarised): from 94 s (12 k-points, bands at 16 k-points) to 3.5 min (72 k-points, bands at 31 k-points) on 16 vCPUs (Intel Xeon), summing to 8.0 min.", "r²SCAN+rVV10+SOC single point with band energies, 2 runs (20 atoms, 12 k-points): 3.3 min (bands at 16 k-points) and 30 min (with a search for the band edges over many further k-points) on 16 vCPUs.", "Together these used 16 vCPU-hours."]}}